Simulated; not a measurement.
{"formula": "KAg2AsO4", "space_group": "I-42m", "property": "electronic permittivity and Born charges", "method": {"name": "HSE06 perturbation theory, with the ions held, on the structure from r²SCAN", "program": "dft", "known_error": "In our tests of HSE06 on 19 crystals without moments, the electronic permittivity was typically 2% from the measured one, and at worst 35% too low."}, "notes": ["The indices and the reflectance, at normal incidence, hold well below the gap and above the vibrations, and the polarisability is by Clausius and Mossotti's relation. A single permittivity is a mean over directions, and the single index and the reflectance follow from the mean electronic permittivity. The principal indices are listed lowest first, and the birefringence is their spread.", "Tensors have x along a and y in the plane of a and b, and a Born tensor is that of the atom at its site's listed position, with a row for each direction of the field.", "The remaining notes are on the crystal's structure and ground state.", "r²SCAN puts Cu's and Ag's filled d levels too high, so such a compound's gap is typically 0.8 to 1.5 eV too narrow, and can close."], "caution": "Some of these results are doubtful; see the notes after them.", "values": {"electronic_permittivity": 3.4, "refractive_index": 1.84, "principal_refractive_indices": [1.809, 1.86, 1.86], "birefringence": 0.051, "reflectance_below_the_gap": 0.088, "electronic_polarisability_Å3_per_formula_unit": 13.0, "electronic_permittivity_tensor": [[3.46, 0, 0], [0, 3.46, 0], [0, 0, 3.27]], "born_charges_e": [{"site": "K", "mean": 1.25, "tensor": [[1.22, 0, 0], [0, 1.22, 0], [0, 0, 1.31]]}, {"site": "Ag", "mean": 1.31, "tensor": [[1.5, -0.12, 0], [0.12, 1.5, 0], [0, 0, 0.92]]}, {"site": "As", "mean": 3.3, "tensor": [[3.19, 0, 0], [0, 3.19, 0], [0, 0, 3.53]]}, {"site": "O", "mean": -1.79, "tensor": [[-1.85, -0.11, -0.43], [-0.11, -1.85, -0.43], [-0.4, -0.4, -1.67]]}]}, "structure": {"cell": {"a": 5.936, "c": 6.942}, "sites": [["K", "2a", 0, 0, 0], ["Ag", "4d", 0, 0.5, 0.25], ["As", "2b", 0, 0, 0.5], ["O", "8i", 0.1668, 0.1668, 0.6394]], "relaxed_in": "r²SCAN", "starting_structure": "a measured one from the Crystallography Open Database"}, "ground_state": {"method": "r²SCAN", "program": "dft", "energy_above_hull_meV_per_atom": 0, "magnetic_order": "none"}, "notes_on_the_results": {"notes": ["Where the gap without exact exchange is narrow or closed, as it is here, HSE06's electronic permittivity can be far off.", "The structure's stability wasn't tested in HSE06. In r²SCAN a vibration at Γ is imaginary, at 36i cm⁻¹."]}, "run_times": {"this_property": ["HSE06 single point (8 atoms, 45 k-points): 11 s on 16 vCPUs (AMD EPYC).", "HSE06 DFPT permittivity and Born charges with their ground state (8 atoms, 45 k-points, further k-points of its own for the field's response): 33 s on 16 vCPUs (AMD EPYC).", "Together these used 12 vCPU-minutes."]}}